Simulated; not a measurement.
{"formula": "YSc2Mg3", "space_group": "P4/mmm", "property": "Bader charges", "method": {"name": "r²SCAN, with Bader's analysis of the density", "program": "our DFT code", "known_error": "In our tests on over 100 crystals, our DFT code's and VASP's mean charges of an element differed by 0.01 e in the median, and by about 0.3 e at most, in perchlorates, where our DFT code's match a calculation with all the electrons."}, "notes": ["Sites are numbered by element in the order of the structure's list, and are given only where an element's atoms differ by 0.05 e or more.", "A Bader charge is not an oxidation state: in a salt it's usually smaller, and in an alloy it also counts how the atoms share the space.", "Our own script averages the atoms' charges, and gives any maximum of the density on a bond between two like atoms of a non-metal or metalloid to those atoms.", "Electrons between the atoms, as in an electride, count as an atom's unless the density has a maximum there."], "caution": "The crystal's structure or ground state is in some doubt; see the notes after the results.", "structure": {"cell": {"a": 3.67, "c": 11.039}, "sites": [["Y", "1a", 0, 0, 0], ["Sc", "2g", 0, 0, 0.3405], ["Mg", "1d", 0.5, 0.5, 0.5], ["Mg", "2h", 0.5, 0.5, 0.1836]], "relaxed_in": "r²SCAN", "starting_structure": "a calculated one from the Alexandria database"}, "values": {"mean_charges_e": {"Y": 1.0, "Sc": 0.89, "Mg": -0.92}, "charges_of_unlike_sites_e": {"Mg1": -0.8, "Mg2": -0.99}, "mean_basin_volumes_Å3": {"Y": 23.3, "Sc": 18.9, "Mg": 29.2}}, "ground_state": {"method": "r²SCAN", "program": "our DFT code", "energy_above_hull_meV_per_atom": 10, "magnetic_order": "ferrimagnetic", "kind_of_order_is_decided_in_this_method": false}, "notes_on_the_results": {"notes": ["The remaining notes are on the crystal's structure and ground state.", "The magnetic order is undecided, since the lowest states are too close to rank with confidence. DFT often gives a metal weak moments that the real one lacks, so this one's may not be real."]}, "run_times": {"this_property": ["Our DFT code, r²SCAN single point with Bader charges (12 atoms, 400 k-points, spin-polarised): 73 s on 16 vCPUs (AMD EPYC)."]}}